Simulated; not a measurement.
{"formula": "Zn3TeO6", "space_group": "P2_1/c", "property": "refractive index and optical absorption", "method": {"name": "r²SCAN by independent particles, moved to HSE06's gap, without excitons, local fields, phonons or spin–orbit coupling", "program": "dft", "known_error": "In our tests on 54 crystals with direct gaps over 1.2 eV, it missed the refractive index measured below the gap by 3% on average, while Abbe numbers were about a quarter too high, and absorption near the edge was often only half the measured."}, "notes": ["If p, d or f levels of Te form a band edge, spin–orbit coupling mixes them, which can brighten a weak or forbidden transition, though not one that parity forbids, and can shrink the spread between polarisations.", "The onsets share the error of HSE06's gap. In our tests on 31 oxides and halides of Zn, Cd, Ga, In, Ge, Sn or Sb, HSE06's gap was nearly always narrower than the measured one, by 0.55 eV on average.", "The remaining notes are on the crystal's structure and ground state.", "The gap of an oxide of Zn, Cd, In or tetravalent Sn in r²SCAN is often half the real one."], "caution": "The crystal's structure or ground state is in some doubt; see the notes after the results.", "structure": {"cell": {"a": 5.181, "b": 5.173, "c": 9.378, "beta": 122.98}, "sites": [["Zn", "2a", 0, 0, 0], ["Zn", "4e", 0.2324, 0.0283, 0.7347], ["Te", "2d", 0.5, 0, 0.5], ["O", "4e", 0.1513, 0.1006, 0.2757], ["O", "4e", 0.2309, 0.6756, 0.0498], ["O", "4e", 0.4277, 0.1953, 0.0904]], "relaxed_in": "r²SCAN", "starting_structure": "a guess, made by putting other elements into another crystal's structure, and relaxing or resizing it with learned potentials"}, "values": {"refractive_index_at_long_wavelengths": 1.99, "electronic_permittivity": 3.97, "refractive_index_at_589_nm": 2.03, "refractive_index_at_589_nm_by_polarisation": {"nearly perpendicular to the ab plane": 2.03, "at 7° from a": 2.04, "along b": 2.04}, "birefringence_at_long_wavelengths": 0.016, "birefringence_at_589_nm": 0.016, "abbe_number": 32, "onset_of_direct_absorption_at_1_per_μm_eV": 3.9, "onset_above_band_gap_eV": 0.68, "onset_of_direct_absorption_at_10_per_μm_eV": 4.56, "direct_absorption_at_589_nm_per_μm": 0, "efficiency_of_an_ideal_solar_cell_0.5_μm_thick_by_direct_absorption_percent": 0.4}, "ground_state": {"method": "r²SCAN", "program": "dft", "energy_above_hull_meV_per_atom": 54, "magnetic_order": "none"}, "notes_on_the_results": {"notes": ["Every transition is moved up by 1.20 eV, which makes the least direct gap 3.22 eV, as in HSE06. That is also its band gap.", "The transition across r²SCAN's least direct gap, at Γ, is forbidden or nearly so: its Kane energy 2|p|²/m is under 0.01 eV. The first transition at that point whose mean Kane energy is 1 eV or more lies 0.83 eV higher.", "Direct absorption that is under 1 per μm, but can still matter in a thick piece, begins at the least direct gap of 3.22 eV.", "Some polarisation reaches 1 per μm at 3.82 eV, and at 4.04 eV all of them do, a spread of 0.22 eV. The first polarisation lies at 46° from c and the last along b, 90° apart.", "Up to 10 eV, the mean ε₂, smoothed by 0.1 eV, has a peak of 2.4 at 5.9 eV.", "The remaining notes are on the crystal's structure and ground state.", "The crystal lies 54 meV per atom above another structure of this formula, one built by analogy with a form of Zn₂CoTeO₆, in space group C2/c.", "Another structure of this formula, a measured one (COD 2211529) in space group C2/c, lies 48 meV per atom below the crystal."]}, "run_times": {"this_property": ["HSE06 single point with band energies (20 atoms, 48 k-points, bands at 5 k-points): 42 s on 16 vCPUs (Intel Xeon).", "r²SCAN single point with independent-particle optics (20 atoms, 90 k-points, 45-point k-mesh for the optics, 139 bands, k·p interpolation between the k-points): 99 s on 4 vCPUs (Intel Xeon).", "r²SCAN single point with independent-particle optics (20 atoms, 90 k-points, 1 k-point for the optics, 27 empty bands): 34 s on 4 vCPUs (Intel Xeon).", "Together these used 20 vCPU-minutes."]}}